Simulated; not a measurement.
{"material": "amorphous La₀.₇Ta₀.₃O₁.₈ on 4H-SiC", "family": "amorphous insulators on GaN and silicon carbide", "design": {"channel": "4H-SiC", "host": "La", "guest": "Ta", "share": 0.3, "nitrogen": 0}, "what": "one periodic stack of amorphous La₀.₇Ta₀.₃O₁.₈ and 4H-SiC(0001), with two interfaces", "formula": "La21Ta9C120H24O66Si120", "method": "Quenched from the melt with the learned potential PET-MAD, and partly relaxed in r²SCAN with the channel's inner planes held. The barriers use this stack's line-up, HSE06 edges for the channel, and dielectric-dependent PBE0 edges for the vibrating glass. The channel is two mirrored halves, whose backs are capped with hydrogen and face each other across a gap.", "check_against_measurements": {"summary": "Barriers for holes were compared with 18 photoemission values from three groups, mostly of simple oxides on GaN. A change of insulator within one group's values was 0.63 eV off, against 1.03 eV for predicting no change, but among the metal oxides alone it was hardly better than predicting no change. Barriers for electrons failed the same check (1.6 eV off, no better than no change), and oxynitrides, the interface's own dipole and the other properties are unchecked.", "properties": {"barrier for holes": {"bar": "missed, with an error in a change of 0.63 eV, where 0.5 was allowed and predicting no change gives 1.03", "least_change_taken_as_resolved": "0.65 eV"}}, "failed": {"barrier for electrons": "an error in a change of 1.63 eV, against a bar of 0.50 and 1.60 for predicting no change"}}, "known_limit": "Against 12 measured cases on GaN and SiC, ten of this method's conduction edges were within about 0.8 eV, as often high as low. MgO's was about 3 eV too low, and that of an oxide of Al and Ti 1.5 eV too high. So a change in the barrier for electrons between insulators was no better than predicting none.", "caveats": ["By our own rule, a cell is partly crystallised if its cations' strongest Bragg peak is over half a perfect crystal's. Glassy ones have 0.15 to 0.4 of it, and some lie between.", "The hybrid's gaps of these glasses can miss those of real films by about 2 eV either way. Silica's is 9.9 eV against a measured 8.9 (Afanas'ev and Stesmans, 2000), and MgO's barriers on GaN are 2.3 eV for holes and 0.1 for electrons, against a measured 1.2 and 2.8 (Supardan and colleagues, 2019)."], "quench_ps": 13.8, "partly_crystallised": false, "strongest_bragg_peak_of_the_cations": 0.357, "barriers_ev": {"electrons": -0.037, "holes": 2.57}, "r2scan_gap_at_one_k_point_ev": 2.134, "largest_force_left_ev_angstrom": 0.096, "structure_from_learned_potential": {"lattice_angstrom": [[9.228, 5.328, 0.0], [-9.228, 5.328, 0.0], [0.0, 0.0, 45.159]], "sites_fractional": [["Si", 0.004, 0.5027, 0.608], ["Si", 0.1718, 0.8348, 0.607], ["Si", 0.0012, 0.9964, 0.6069], ["Si", 0.1583, 0.3244, 0.6062], ["Si", 0.3352, 0.6694, 0.6068], ["Si", 0.3314, 0.165, 0.6052], ["Si", 0.4944, 0.4971, 0.6075], ["Si", 0.6685, 0.839, 0.6089], ["Si", 0.5018, 0.0029, 0.606], ["Si", 0.6579, 0.3307, 0.6054], ["Si", 0.8283, 0.6622, 0.6081], ["Si", 0.8311, 0.1743, 0.6058], ["C", 0.168, 0.6677, 0.5931], ["C", 0.3337, 0.0004, 0.5923], ["C", 0.1645, 0.1625, 0.5922], ["C", 0.3288, 0.4973, 0.594], ["C", 0.5021, 0.8348, 0.5931], ["C", 0.4956, 0.3343, 0.5919], ["C", 0.6634, 0.667, 0.5947], ["C", 0.8352, 0.004, 0.5942], ["C", 0.6644, 0.1689, 0.5917], ["C", 0.8319, 0.4977, 0.5943], ["C", 0.9986, 0.8284, 0.5938], ["C", 0.9995, 0.3363, 0.5923], ["Si", 0.1667, 0.6667, 0.5512], ["Si", 0.3332, 0.9998, 0.5508], ["Si", 0.166, 0.1657, 0.5507], ["Si", 0.3326, 0.4996, 0.5515], ["Si", 0.5006, 0.8335, 0.5513], ["Si", 0.4992, 0.3338, 0.5505], ["Si", 0.6659, 0.6669, 0.5519], ["Si", 0.8335, 0.0005, 0.5516], ["Si", 0.6663, 0.1671, 0.5505], ["Si", 0.8335, 0.4997, 0.5516], ["Si", 0.9996, 0.8322, 0.5515], ["Si", 1.0, 0.3342, 0.5509], ["C", 0.1667, 0.5, 0.5373], ["C", 0.3333, 0.8333, 0.5373], ["C", 0.1667, 1.0, 0.5373], ["C", 0.3333, 0.3333, 0.5373], ["C", 0.5, 0.6667, 0.5373], ["C", 0.5, 0.1667, 0.5373], ["C", 0.6667, 0.5, 0.5373], ["C", 0.8333, 0.8333, 0.5373], ["C", 0.6667, 1.0, 0.5373], ["C", 0.8333, 0.3333, 0.5373], ["C", 0.0, 0.6667, 0.5373], ["C", 0.0, 0.1667, 0.5373], ["Si", 0.1667, 0.5, 0.4953], ["Si", 0.3333, 0.8333, 0.4953], ["Si", 0.1667, 1.0, 0.4953], ["Si", 0.3333, 0.3333, 0.4953], ["Si", 0.5, 0.6667, 0.4953], ["Si", 0.5, 0.1667, 0.4953], ["Si", 0.6667, 0.5, 0.4953], ["Si", 0.8333, 0.8333, 0.4953], ["Si", 0.6667, 1.0, 0.4953], ["Si", 0.8333, 0.3333, 0.4953], ["Si", 0.0, 0.6667, 0.4953], ["Si", 0.0, 0.1667, 0.4953], ["C", 0.1667, 0.6667, 0.4814], ["C", 0.3333, 0.0, 0.4814], ["C", 0.1667, 0.1667, 0.4814], ["C", 0.3333, 0.5, 0.4814], ["C", 0.5, 0.8333, 0.4814], ["C", 0.5, 0.3333, 0.4814], ["C", 0.6667, 0.6667, 0.4814], ["C", 0.8333, 0.0, 0.4814], ["C", 0.6667, 0.1667, 0.4814], ["C", 0.8333, 0.5, 0.4814], ["C", 0.0, 0.8333, 0.4814], ["C", 0.0, 0.3333, 0.4814], ["Si", 0.1667, 0.6667, 0.4396], ["Si", 0.3333, 0.0, 0.4396], ["Si", 0.1667, 0.1667, 0.4396], ["Si", 0.3333, 0.5, 0.4396], ["Si", 0.5, 0.8333, 0.4396], ["Si", 0.5, 0.3333, 0.4396], ["Si", 0.6667, 0.6667, 0.4396], ["Si", 0.8333, 0.0, 0.4396], ["Si", 0.6667, 0.1667, 0.4396], ["Si", 0.8333, 0.5, 0.4396], ["Si", 0.0, 0.8333, 0.4396], ["Si", 0.0, 0.3333, 0.4396], ["C", 1.0, 0.5, 0.4258], ["C", 0.1667, 0.8333, 0.4258], ["C", 0.0, 0.0, 0.4258], ["C", 0.1667, 0.3333, 0.4258], ["C", 0.3333, 0.6667, 0.4258], ["C", 0.3333, 0.1667, 0.4258], ["C", 0.5, 0.5, 0.4258], ["C", 0.6667, 0.8333, 0.4258], ["C", 0.5, 1.0, 0.4258], ["C", 0.6667, 0.3333, 0.4258], ["C", 0.8333, 0.6667, 0.4258], ["C", 0.8333, 0.1667, 0.4258], ["Si", 1.0, 0.5, 0.3838], ["Si", 0.1667, 0.8333, 0.3838], ["Si", 0.0, 0.0, 0.3838], ["Si", 0.1667, 0.3333, 0.3838], ["Si", 0.3333, 0.6667, 0.3838], ["Si", 0.3333, 0.1667, 0.3838], ["Si", 0.5, 0.5, 0.3838], ["Si", 0.6667, 0.8333, 0.3838], ["Si", 0.5, 1.0, 0.3838], ["Si", 0.6667, 0.3333, 0.3838], ["Si", 0.8333, 0.6667, 0.3838], ["Si", 0.8333, 0.1667, 0.3838], ["C", 0.1667, 0.6667, 0.3699], ["C", 0.3333, 0.0, 0.3699], ["C", 0.1667, 0.1667, 0.3699], ["C", 0.3333, 0.5, 0.3699], ["C", 0.5, 0.8333, 0.3699], ["C", 0.5, 0.3333, 0.3699], ["C", 0.6667, 0.6667, 0.3699], ["C", 0.8333, 0.0, 0.3699], ["C", 0.6667, 0.1667, 0.3699], ["C", 0.8333, 0.5, 0.3699], ["C", 0.0, 0.8333, 0.3699], ["C", 0.0, 0.3333, 0.3699], ["H", 0.1667, 0.6667, 0.3462], ["H", 0.3333, 0.0, 0.3462], ["H", 0.1667, 0.1667, 0.3462], ["H", 0.3333, 0.5, 0.3462], ["H", 0.5, 0.8333, 0.3462], ["H", 0.5, 0.3333, 0.3462], ["H", 0.6667, 0.6667, 0.3462], ["H", 0.8333, 0.0, 0.3462], ["H", 0.6667, 0.1667, 0.3462], ["H", 0.8333, 0.5, 0.3462], ["H", 0.0, 0.8333, 0.3462], ["H", 0.0, 0.3333, 0.3462], ["Si", 0.9916, 0.4965, 0.0003], ["Si", 0.1692, 0.8339, 0.9985], ["Si", 0.0009, 0.0024, 0.997], ["Si", 0.1672, 0.3449, 0.0002], ["Si", 0.3427, 0.6696, 0.999], ["Si", 0.3355, 0.1716, 0.0016], ["Si", 0.4976, 0.4967, 0.0013], ["Si", 0.6675, 0.8354, 0.9992], ["Si", 0.5019, 0.0, 0.001], ["Si", 0.6648, 0.3316, 0.0016], ["Si", 0.828, 0.6628, 0.9975], ["Si", 0.8356, 0.1667, 0.9997], ["C", 0.1676, 0.6656, 0.0115], ["C", 0.3326, 0.0005, 0.0134], ["C", 0.1664, 0.1712, 0.0123], ["C", 0.3351, 0.5034, 0.0149], ["C", 0.5022, 0.8355, 0.0144], ["C", 0.5001, 0.3322, 0.0154], ["C", 0.6666, 0.6673, 0.0131], ["C", 0.8359, 0.0002, 0.0133], ["C", 0.6677, 0.1659, 0.0141], ["C", 0.8301, 0.5012, 0.0143], ["C", 0.9999, 0.8325, 0.0109], ["C", 0.9975, 0.3347, 0.0144], ["Si", 0.1669, 0.6665, 0.0549], ["Si", 0.3328, 0.9997, 0.0558], ["Si", 0.1661, 0.1674, 0.0552], ["Si", 0.3336, 0.5009, 0.0561], ["Si", 0.5006, 0.8334, 0.0559], ["Si", 0.4999, 0.3331, 0.0566], ["Si", 0.6672, 0.6671, 0.0553], ["Si", 0.8341, 0.9999, 0.0552], ["Si", 0.6671, 0.1663, 0.0559], ["Si", 0.8327, 0.5007, 0.0559], ["Si", 0.9996, 0.833, 0.0546], ["Si", 0.9994, 0.3335, 0.0559], ["C", 0.1667, 0.5, 0.0696], ["C", 0.3333, 0.8333, 0.0696], ["C", 0.1667, 1.0, 0.0696], ["C", 0.3333, 0.3333, 0.0696], ["C", 0.5, 0.6667, 0.0696], ["C", 0.5, 0.1667, 0.0696], ["C", 0.6667, 0.5, 0.0696], ["C", 0.8333, 0.8333, 0.0696], ["C", 0.6667, 1.0, 0.0696], ["C", 0.8333, 0.3333, 0.0696], ["C", 0.0, 0.6667, 0.0696], ["C", 0.0, 0.1667, 0.0696], ["Si", 0.1667, 0.5, 0.1115], ["Si", 0.3333, 0.8333, 0.1115], ["Si", 0.1667, 1.0, 0.1115], ["Si", 0.3333, 0.3333, 0.1115], ["Si", 0.5, 0.6667, 0.1115], ["Si", 0.5, 0.1667, 0.1115], ["Si", 0.6667, 0.5, 0.1115], ["Si", 0.8333, 0.8333, 0.1115], ["Si", 0.6667, 1.0, 0.1115], ["Si", 0.8333, 0.3333, 0.1115], ["Si", 0.0, 0.6667, 0.1115], ["Si", 0.0, 0.1667, 0.1115], ["C", 0.1667, 0.6667, 0.1255], ["C", 0.3333, 0.0, 0.1255], ["C", 0.1667, 0.1667, 0.1255], ["C", 0.3333, 0.5, 0.1255], ["C", 0.5, 0.8333, 0.1255], ["C", 0.5, 0.3333, 0.1255], ["C", 0.6667, 0.6667, 0.1255], ["C", 0.8333, 0.0, 0.1255], ["C", 0.6667, 0.1667, 0.1255], ["C", 0.8333, 0.5, 0.1255], ["C", 0.0, 0.8333, 0.1255], ["C", 0.0, 0.3333, 0.1255], ["Si", 0.1667, 0.6667, 0.1673], ["Si", 0.3333, 0.0, 0.1673], ["Si", 0.1667, 0.1667, 0.1673], ["Si", 0.3333, 0.5, 0.1673], ["Si", 0.5, 0.8333, 0.1673], ["Si", 0.5, 0.3333, 0.1673], ["Si", 0.6667, 0.6667, 0.1673], ["Si", 0.8333, 0.0, 0.1673], ["Si", 0.6667, 0.1667, 0.1673], ["Si", 0.8333, 0.5, 0.1673], ["Si", 0.0, 0.8333, 0.1673], ["Si", 0.0, 0.3333, 0.1673], ["C", 1.0, 0.5, 0.1811], ["C", 0.1667, 0.8333, 0.1811], ["C", 0.0, 0.0, 0.1811], ["C", 0.1667, 0.3333, 0.1811], ["C", 0.3333, 0.6667, 0.1811], ["C", 0.3333, 0.1667, 0.1811], ["C", 0.5, 0.5, 0.1811], ["C", 0.6667, 0.8333, 0.1811], ["C", 0.5, 1.0, 0.1811], ["C", 0.6667, 0.3333, 0.1811], ["C", 0.8333, 0.6667, 0.1811], ["C", 0.8333, 0.1667, 0.1811], ["Si", 1.0, 0.5, 0.223], ["Si", 0.1667, 0.8333, 0.223], ["Si", 0.0, 0.0, 0.223], ["Si", 0.1667, 0.3333, 0.223], ["Si", 0.3333, 0.6667, 0.223], ["Si", 0.3333, 0.1667, 0.223], ["Si", 0.5, 0.5, 0.223], ["Si", 0.6667, 0.8333, 0.223], ["Si", 0.5, 1.0, 0.223], ["Si", 0.6667, 0.3333, 0.223], ["Si", 0.8333, 0.6667, 0.223], ["Si", 0.8333, 0.1667, 0.223], ["C", 0.1667, 0.6667, 0.237], ["C", 0.3333, 0.0, 0.237], ["C", 0.1667, 0.1667, 0.237], ["C", 0.3333, 0.5, 0.237], ["C", 0.5, 0.8333, 0.237], ["C", 0.5, 0.3333, 0.237], ["C", 0.6667, 0.6667, 0.237], ["C", 0.8333, 0.0, 0.237], ["C", 0.6667, 0.1667, 0.237], ["C", 0.8333, 0.5, 0.237], ["C", 0.0, 0.8333, 0.237], ["C", 0.0, 0.3333, 0.237], ["H", 0.1667, 0.6667, 0.2607], ["H", 0.3333, 0.0, 0.2607], ["H", 0.1667, 0.1667, 0.2607], ["H", 0.3333, 0.5, 0.2607], ["H", 0.5, 0.8333, 0.2607], ["H", 0.5, 0.3333, 0.2607], ["H", 0.6667, 0.6667, 0.2607], ["H", 0.8333, 0.0, 0.2607], ["H", 0.6667, 0.1667, 0.2607], ["H", 0.8333, 0.5, 0.2607], ["H", 0.0, 0.8333, 0.2607], ["H", 0.0, 0.3333, 0.2607], ["O", 0.8649, 0.8773, 0.7013], ["O", 0.4849, 0.077, 0.9106], ["O", 0.1897, 0.8417, 0.6434], ["Ta", 0.5721, 0.6983, 0.821], ["O", 0.6296, 0.4655, 0.6939], ["O", 0.3862, 0.5725, 0.8063], ["O", 0.9955, 0.3295, 0.7007], ["La", 0.6277, 0.6889, 0.6845], ["O", 0.3398, 0.174, 0.6417], ["O", 0.0866, 0.3924, 0.8353], ["O", 0.965, 0.0666, 0.8139], ["O", 0.6112, 0.8452, 0.792], ["O", 0.7762, 0.3503, 0.7285], ["La", 0.8377, 0.8965, 0.7652], ["O", 0.2396, 0.235, 0.8431], ["O", 0.0654, 0.9104, 0.8565], ["O", 0.2063, 0.7529, 0.7824], ["O", 0.4815, 0.4802, 0.6448], ["O", 0.2189, 0.0344, 0.9129], ["O", 0.3732, 0.3869, 0.8996], ["O", 0.5029, 0.1977, 0.7592], ["O", 0.8376, 0.1637, 0.9638], ["O", 0.825, 0.1963, 0.6415], ["O", 0.5718, 0.521, 0.8431], ["La", 0.7018, 0.0247, 0.9283], ["Ta", 0.592, 0.1232, 0.7308], ["O", 0.8165, 0.6473, 0.9604], ["O", 0.1912, 0.846, 0.9601], ["O", 0.0149, 0.5083, 0.6448], ["O", 0.6624, 0.8385, 0.9633], ["O", 0.3607, 0.3877, 0.7582], ["Ta", 0.7925, 0.4477, 0.9344], ["La", 0.3903, 0.8726, 0.6777], ["O", 0.7353, 0.1389, 0.7615], ["O", 0.6579, 0.4648, 0.91], ["O", 0.6288, 0.3252, 0.6418], ["Ta", 0.0551, 0.0759, 0.8505], ["La", 0.6042, 0.1624, 0.8078], ["O", 0.7528, 0.6997, 0.8056], ["La", 0.9513, 0.4328, 0.8707], ["O", 0.8187, 0.6524, 0.6447], ["O", 0.1649, 0.3749, 0.9649], ["O", 0.9667, 0.4914, 0.964], ["O", 0.9014, 0.6774, 0.7533], ["La", 0.2852, 0.1834, 0.7366], ["O", 0.9839, 0.106, 0.8855], ["O", 0.3167, 0.3135, 0.6924], ["O", 0.4075, 0.6724, 0.7027], ["La", 0.5666, 0.6199, 0.9288], ["O", 0.3621, 0.6771, 0.9631], ["O", 0.9375, 0.6156, 0.8387], ["O", 0.009, 0.0067, 0.9606], ["O", 0.3464, 0.1744, 0.9641], ["La", 0.4165, 0.6908, 0.7548], ["O", 0.6311, 0.6951, 0.7416], ["Ta", 0.9208, 0.2863, 0.7404], ["O", 0.7958, 0.3021, 0.912], ["O", 0.9952, 0.1569, 0.7477], ["La", 0.9, 0.0817, 0.6737], ["O", 0.1344, 0.2978, 0.6417], ["O", 0.5084, 0.0111, 0.6415], ["O", 0.4621, 0.9276, 0.7348], ["O", 0.7138, 0.4189, 0.793], ["O", 0.1612, 0.7903, 0.7145], ["La", 0.2095, 0.8153, 0.8392], ["La", 0.6489, 0.4827, 0.7487], ["Ta", 0.1011, 0.7857, 0.7539], ["O", 0.1142, 0.9631, 0.7618], ["La", 0.1685, 0.601, 0.9333], ["La", 0.1558, 0.3216, 0.7959], ["Ta", 0.4663, 0.3111, 0.6702], ["La", 0.1588, 0.2346, 0.928], ["O", 0.0549, 0.433, 0.7628], ["O", 0.3411, 0.6755, 0.6431], ["O", 0.5308, 0.7564, 0.8553], ["Ta", 0.3485, 0.0279, 0.9409], ["O", 0.4182, 0.0586, 0.8352], ["O", 0.2088, 0.666, 0.8727], ["O", 0.6646, 0.3312, 0.9655], ["O", 0.9566, 0.6022, 0.9116], ["O", 0.4767, 0.17, 0.6991], ["La", 0.957, 0.8369, 0.92], ["La", 0.4765, 0.2625, 0.8787], ["O", 0.4958, 0.0007, 0.9643], ["O", 0.706, 0.1072, 0.6997], ["La", 0.8107, 0.3694, 0.6746], ["O", 0.1251, 0.4133, 0.9023], ["Ta", 0.7459, 0.5293, 0.827], ["O", 0.6948, 0.3452, 0.8479], ["O", 0.6796, 0.8524, 0.6453], ["La", 0.0041, 0.8021, 0.6742], ["O", 0.485, 0.4757, 0.9662], ["La", 0.2212, 0.4758, 0.6749], ["O", 0.007, 0.9851, 0.6432], ["O", 0.7554, 0.833, 0.9091], ["La", 0.3001, 0.4996, 0.8644]]}, "structure_after_r2scan": {"lattice_angstrom": [[9.228, 5.328, 0.0], [-9.228, 5.328, 0.0], [0.0, 0.0, 45.159]], "sites_fractional": [["Si", 0.0043, 0.5016, 0.6082], ["Si", 0.1733, 0.8343, 0.6068], ["Si", 0.0022, 0.9961, 0.6068], ["Si", 0.1581, 0.3232, 0.6061], ["Si", 0.3348, 0.668, 0.6068], ["Si", 0.3317, 0.1639, 0.6051], ["Si", 0.4946, 0.4957, 0.6078], ["Si", 0.6678, 0.8374, 0.6091], ["Si", 0.5018, 0.0023, 0.6058], ["Si", 0.6587, 0.3296, 0.6054], ["Si", 0.8295, 0.6619, 0.6085], ["Si", 0.8313, 0.1735, 0.6056], ["C", 0.168, 0.6666, 0.5931], ["C", 0.3342, 0.0001, 0.592], ["C", 0.1651, 0.162, 0.5921], ["C", 0.3292, 0.4963, 0.5941], ["C", 0.5017, 0.8337, 0.5932], ["C", 0.4963, 0.3335, 0.592], ["C", 0.6639, 0.666, 0.5951], ["C", 0.8351, 0.0027, 0.5944], ["C", 0.6647, 0.1679, 0.5915], ["C", 0.8322, 0.4973, 0.5945], ["C", 0.9993, 0.8279, 0.5939], ["C", 0.9997, 0.3355, 0.5922], ["Si", 0.1667, 0.6664, 0.5513], ["Si", 0.3332, 0.9998, 0.5507], ["Si", 0.1662, 0.1656, 0.5507], ["Si", 0.3327, 0.4993, 0.5516], ["Si", 0.5006, 0.8333, 0.5514], ["Si", 0.4993, 0.3336, 0.5506], ["Si", 0.6659, 0.6666, 0.5521], ["Si", 0.8335, 0.0003, 0.5517], ["Si", 0.6663, 0.167, 0.5504], ["Si", 0.8336, 0.4996, 0.5517], ["Si", 0.9998, 0.832, 0.5516], ["Si", 0.0, 0.3342, 0.5509], ["C", 0.1667, 0.5, 0.5373], ["C", 0.3333, 0.8333, 0.5373], ["C", 0.1667, 1.0, 0.5373], ["C", 0.3333, 0.3333, 0.5373], ["C", 0.5, 0.6667, 0.5373], ["C", 0.5, 0.1667, 0.5373], ["C", 0.6667, 0.5, 0.5373], ["C", 0.8333, 0.8333, 0.5373], ["C", 0.6667, 1.0, 0.5373], ["C", 0.8333, 0.3333, 0.5373], ["C", 0.0, 0.6667, 0.5373], ["C", 0.0, 0.1667, 0.5373], ["Si", 0.1667, 0.5, 0.4953], ["Si", 0.3333, 0.8333, 0.4953], ["Si", 0.1667, 1.0, 0.4953], ["Si", 0.3333, 0.3333, 0.4953], ["Si", 0.5, 0.6667, 0.4953], ["Si", 0.5, 0.1667, 0.4953], ["Si", 0.6667, 0.5, 0.4953], ["Si", 0.8333, 0.8333, 0.4953], ["Si", 0.6667, 1.0, 0.4953], ["Si", 0.8333, 0.3333, 0.4953], ["Si", 0.0, 0.6667, 0.4953], ["Si", 0.0, 0.1667, 0.4953], ["C", 0.1667, 0.6667, 0.4814], ["C", 0.3333, 0.0, 0.4814], ["C", 0.1667, 0.1667, 0.4814], ["C", 0.3333, 0.5, 0.4814], ["C", 0.5, 0.8333, 0.4814], ["C", 0.5, 0.3333, 0.4814], ["C", 0.6667, 0.6667, 0.4814], ["C", 0.8333, 0.0, 0.4814], ["C", 0.6667, 0.1667, 0.4814], ["C", 0.8333, 0.5, 0.4814], ["C", 0.0, 0.8333, 0.4814], ["C", 0.0, 0.3333, 0.4814], ["Si", 0.1667, 0.6667, 0.4396], ["Si", 0.3333, 0.0, 0.4396], ["Si", 0.1667, 0.1667, 0.4396], ["Si", 0.3333, 0.5, 0.4396], ["Si", 0.5, 0.8333, 0.4396], ["Si", 0.5, 0.3333, 0.4396], ["Si", 0.6667, 0.6667, 0.4396], ["Si", 0.8333, 0.0, 0.4396], ["Si", 0.6667, 0.1667, 0.4396], ["Si", 0.8333, 0.5, 0.4396], ["Si", 0.0, 0.8333, 0.4396], ["Si", 0.0, 0.3333, 0.4396], ["C", 1.0, 0.5, 0.4258], ["C", 0.1667, 0.8333, 0.4258], ["C", 0.0, 0.0, 0.4258], ["C", 0.1667, 0.3333, 0.4258], ["C", 0.3333, 0.6667, 0.4258], ["C", 0.3333, 0.1667, 0.4258], ["C", 0.5, 0.5, 0.4258], ["C", 0.6667, 0.8333, 0.4258], ["C", 0.5, 1.0, 0.4258], ["C", 0.6667, 0.3333, 0.4258], ["C", 0.8333, 0.6667, 0.4258], ["C", 0.8333, 0.1667, 0.4258], ["Si", 1.0, 0.5, 0.3838], ["Si", 0.1667, 0.8333, 0.3838], ["Si", 0.0, 0.0, 0.3838], ["Si", 0.1667, 0.3333, 0.3838], ["Si", 0.3333, 0.6667, 0.3838], ["Si", 0.3333, 0.1667, 0.3838], ["Si", 0.5, 0.5, 0.3838], ["Si", 0.6667, 0.8333, 0.3838], ["Si", 0.5, 1.0, 0.3838], ["Si", 0.6667, 0.3333, 0.3838], ["Si", 0.8333, 0.6667, 0.3838], ["Si", 0.8333, 0.1667, 0.3838], ["C", 0.1667, 0.6667, 0.3699], ["C", 0.3333, 0.0, 0.3699], ["C", 0.1667, 0.1667, 0.3699], ["C", 0.3333, 0.5, 0.3699], ["C", 0.5, 0.8333, 0.3699], ["C", 0.5, 0.3333, 0.3699], ["C", 0.6667, 0.6667, 0.3699], ["C", 0.8333, 0.0, 0.3699], ["C", 0.6667, 0.1667, 0.3699], ["C", 0.8333, 0.5, 0.3699], ["C", 0.0, 0.8333, 0.3699], ["C", 0.0, 0.3333, 0.3699], ["H", 0.1667, 0.6667, 0.3462], ["H", 0.3333, 0.0, 0.3462], ["H", 0.1667, 0.1667, 0.3462], ["H", 0.3333, 0.5, 0.3462], ["H", 0.5, 0.8333, 0.3462], ["H", 0.5, 0.3333, 0.3462], ["H", 0.6667, 0.6667, 0.3462], ["H", 0.8333, 0.0, 0.3462], ["H", 0.6667, 0.1667, 0.3462], ["H", 0.8333, 0.5, 0.3462], ["H", 0.0, 0.8333, 0.3462], ["H", 0.0, 0.3333, 0.3462], ["Si", 0.9928, 0.4962, 0.0008], ["Si", 0.17, 0.8335, 0.9986], ["Si", 0.0018, 0.0022, 0.9971], ["Si", 0.1676, 0.344, 0.0004], ["Si", 0.3431, 0.6693, 0.9995], ["Si", 0.3367, 0.1712, 0.0017], ["Si", 0.4971, 0.496, 0.0014], ["Si", 0.6675, 0.8348, 0.9994], ["Si", 0.503, 0.9999, 0.0015], ["Si", 0.6662, 0.3318, 0.0017], ["Si", 0.8288, 0.6626, 0.9975], ["Si", 0.836, 0.1663, 0.0001], ["C", 0.1681, 0.6657, 0.0117], ["C", 0.3332, 0.0001, 0.0136], ["C", 0.1675, 0.1708, 0.0123], ["C", 0.3351, 0.5026, 0.0152], ["C", 0.5027, 0.8353, 0.0147], ["C", 0.5012, 0.3323, 0.0154], ["C", 0.6667, 0.6666, 0.0131], ["C", 0.8364, 0.9995, 0.0134], ["C", 0.6685, 0.1662, 0.0144], ["C", 0.8311, 0.5012, 0.0144], ["C", 0.0006, 0.8323, 0.0108], ["C", 0.9982, 0.3342, 0.0147], ["Si", 0.167, 0.6665, 0.055], ["Si", 0.3329, 0.9996, 0.0558], ["Si", 0.1663, 0.1674, 0.0551], ["Si", 0.3336, 0.5008, 0.0561], ["Si", 0.5007, 0.8334, 0.056], ["Si", 0.5001, 0.3331, 0.0565], ["Si", 0.6671, 0.6669, 0.0552], ["Si", 0.8341, 0.9997, 0.0552], ["Si", 0.6672, 0.1664, 0.056], ["Si", 0.8327, 0.5006, 0.0559], ["Si", 0.9996, 0.8328, 0.0545], ["Si", 0.9994, 0.3333, 0.056], ["C", 0.1667, 0.5, 0.0696], ["C", 0.3333, 0.8333, 0.0696], ["C", 0.1667, 1.0, 0.0696], ["C", 0.3333, 0.3333, 0.0696], ["C", 0.5, 0.6667, 0.0696], ["C", 0.5, 0.1667, 0.0696], ["C", 0.6667, 0.5, 0.0696], ["C", 0.8333, 0.8333, 0.0696], ["C", 0.6667, 1.0, 0.0696], ["C", 0.8333, 0.3333, 0.0696], ["C", 0.0, 0.6667, 0.0696], ["C", 0.0, 0.1667, 0.0696], ["Si", 0.1667, 0.5, 0.1115], ["Si", 0.3333, 0.8333, 0.1115], ["Si", 0.1667, 1.0, 0.1115], ["Si", 0.3333, 0.3333, 0.1115], ["Si", 0.5, 0.6667, 0.1115], ["Si", 0.5, 0.1667, 0.1115], ["Si", 0.6667, 0.5, 0.1115], ["Si", 0.8333, 0.8333, 0.1115], ["Si", 0.6667, 1.0, 0.1115], ["Si", 0.8333, 0.3333, 0.1115], ["Si", 0.0, 0.6667, 0.1115], ["Si", 0.0, 0.1667, 0.1115], ["C", 0.1667, 0.6667, 0.1255], ["C", 0.3333, 0.0, 0.1255], ["C", 0.1667, 0.1667, 0.1255], ["C", 0.3333, 0.5, 0.1255], ["C", 0.5, 0.8333, 0.1255], ["C", 0.5, 0.3333, 0.1255], ["C", 0.6667, 0.6667, 0.1255], ["C", 0.8333, 0.0, 0.1255], ["C", 0.6667, 0.1667, 0.1255], ["C", 0.8333, 0.5, 0.1255], ["C", 0.0, 0.8333, 0.1255], ["C", 0.0, 0.3333, 0.1255], ["Si", 0.1667, 0.6667, 0.1673], ["Si", 0.3333, 0.0, 0.1673], ["Si", 0.1667, 0.1667, 0.1673], ["Si", 0.3333, 0.5, 0.1673], ["Si", 0.5, 0.8333, 0.1673], ["Si", 0.5, 0.3333, 0.1673], ["Si", 0.6667, 0.6667, 0.1673], ["Si", 0.8333, 0.0, 0.1673], ["Si", 0.6667, 0.1667, 0.1673], ["Si", 0.8333, 0.5, 0.1673], ["Si", 0.0, 0.8333, 0.1673], ["Si", 0.0, 0.3333, 0.1673], ["C", 1.0, 0.5, 0.1811], ["C", 0.1667, 0.8333, 0.1811], ["C", 0.0, 0.0, 0.1811], ["C", 0.1667, 0.3333, 0.1811], ["C", 0.3333, 0.6667, 0.1811], ["C", 0.3333, 0.1667, 0.1811], ["C", 0.5, 0.5, 0.1811], ["C", 0.6667, 0.8333, 0.1811], ["C", 0.5, 1.0, 0.1811], ["C", 0.6667, 0.3333, 0.1811], ["C", 0.8333, 0.6667, 0.1811], ["C", 0.8333, 0.1667, 0.1811], ["Si", 1.0, 0.5, 0.223], ["Si", 0.1667, 0.8333, 0.223], ["Si", 0.0, 0.0, 0.223], ["Si", 0.1667, 0.3333, 0.223], ["Si", 0.3333, 0.6667, 0.223], ["Si", 0.3333, 0.1667, 0.223], ["Si", 0.5, 0.5, 0.223], ["Si", 0.6667, 0.8333, 0.223], ["Si", 0.5, 1.0, 0.223], ["Si", 0.6667, 0.3333, 0.223], ["Si", 0.8333, 0.6667, 0.223], ["Si", 0.8333, 0.1667, 0.223], ["C", 0.1667, 0.6667, 0.237], ["C", 0.3333, 0.0, 0.237], ["C", 0.1667, 0.1667, 0.237], ["C", 0.3333, 0.5, 0.237], ["C", 0.5, 0.8333, 0.237], ["C", 0.5, 0.3333, 0.237], ["C", 0.6667, 0.6667, 0.237], ["C", 0.8333, 0.0, 0.237], ["C", 0.6667, 0.1667, 0.237], ["C", 0.8333, 0.5, 0.237], ["C", 0.0, 0.8333, 0.237], ["C", 0.0, 0.3333, 0.237], ["H", 0.1667, 0.6667, 0.2607], ["H", 0.3333, 0.0, 0.2607], ["H", 0.1667, 0.1667, 0.2607], ["H", 0.3333, 0.5, 0.2607], ["H", 0.5, 0.8333, 0.2607], ["H", 0.5, 0.3333, 0.2607], ["H", 0.6667, 0.6667, 0.2607], ["H", 0.8333, 0.0, 0.2607], ["H", 0.6667, 0.1667, 0.2607], ["H", 0.8333, 0.5, 0.2607], ["H", 0.0, 0.8333, 0.2607], ["H", 0.0, 0.3333, 0.2607], ["O", 0.8707, 0.877, 0.7016], ["O", 0.4908, 0.0766, 0.911], ["O", 0.1945, 0.8418, 0.6431], ["Ta", 0.5808, 0.6907, 0.8209], ["O", 0.6321, 0.457, 0.6941], ["O", 0.3938, 0.5634, 0.8069], ["O", 0.9996, 0.3208, 0.7009], ["La", 0.6353, 0.6826, 0.684], ["O", 0.3389, 0.1704, 0.6417], ["O", 0.0931, 0.3824, 0.8356], ["O", 0.9822, 0.0615, 0.8141], ["O", 0.6182, 0.836, 0.7916], ["O", 0.7822, 0.3412, 0.7283], ["La", 0.848, 0.8867, 0.7639], ["O", 0.2556, 0.232, 0.8441], ["O", 0.0828, 0.9078, 0.8573], ["O", 0.2164, 0.746, 0.7813], ["O", 0.482, 0.4771, 0.6453], ["O", 0.2266, 0.0383, 0.913], ["O", 0.3832, 0.3875, 0.9], ["O", 0.5074, 0.1909, 0.7589], ["O", 0.8389, 0.164, 0.9642], ["O", 0.8252, 0.195, 0.6413], ["O", 0.5843, 0.5161, 0.8434], ["La", 0.7066, 0.023, 0.9292], ["Ta", 0.5966, 0.1158, 0.7307], ["O", 0.818, 0.6467, 0.9604], ["O", 0.1936, 0.846, 0.9601], ["O", 0.0149, 0.5065, 0.645], ["O", 0.6624, 0.8372, 0.9635], ["O", 0.37, 0.3835, 0.7587], ["Ta", 0.7987, 0.445, 0.9344], ["La", 0.4017, 0.8697, 0.6771], ["O", 0.7414, 0.1296, 0.7606], ["O", 0.6646, 0.4623, 0.9101], ["O", 0.6307, 0.3232, 0.6419], ["Ta", 0.0704, 0.072, 0.851], ["La", 0.6104, 0.1548, 0.8072], ["O", 0.7591, 0.6892, 0.8046], ["La", 0.9604, 0.4305, 0.8708], ["O", 0.8234, 0.6543, 0.6453], ["O", 0.1651, 0.3728, 0.9651], ["O", 0.9694, 0.4908, 0.9645], ["O", 0.9094, 0.6677, 0.7524], ["La", 0.2904, 0.178, 0.7368], ["O", 0.9963, 0.0989, 0.8859], ["O", 0.3182, 0.3075, 0.6925], ["O", 0.4151, 0.6653, 0.7026], ["La", 0.5772, 0.6185, 0.9294], ["O", 0.363, 0.6778, 0.9635], ["O", 0.946, 0.6101, 0.8388], ["O", 0.0124, 0.0072, 0.9607], ["O", 0.3486, 0.1724, 0.9642], ["La", 0.4246, 0.6834, 0.7546], ["O", 0.6393, 0.6877, 0.741], ["Ta", 0.9299, 0.2812, 0.7407], ["O", 0.8034, 0.2998, 0.9121], ["O", 0.0044, 0.1531, 0.749], ["La", 0.896, 0.0756, 0.6727], ["O", 0.1334, 0.2948, 0.6416], ["O", 0.5104, 0.0129, 0.6412], ["O", 0.4666, 0.9209, 0.7354], ["O", 0.7219, 0.4096, 0.7926], ["O", 0.1672, 0.777, 0.7125], ["La", 0.2181, 0.8072, 0.8383], ["La", 0.6554, 0.4753, 0.7488], ["Ta", 0.1095, 0.7733, 0.7521], ["O", 0.122, 0.9509, 0.7594], ["La", 0.172, 0.5928, 0.934], ["La", 0.1643, 0.3145, 0.796], ["Ta", 0.4668, 0.3033, 0.6702], ["La", 0.1682, 0.2343, 0.9285], ["O", 0.0635, 0.4288, 0.763], ["O", 0.3408, 0.6723, 0.6432], ["O", 0.5387, 0.7471, 0.8554], ["Ta", 0.3532, 0.027, 0.9413], ["O", 0.4264, 0.0484, 0.8351], ["O", 0.2172, 0.6606, 0.8728], ["O", 0.6681, 0.3318, 0.9655], ["O", 0.964, 0.6003, 0.912], ["O", 0.4737, 0.1617, 0.699], ["La", 0.9667, 0.8379, 0.9202], ["La", 0.484, 0.2599, 0.8785], ["O", 0.4991, 0.0011, 0.9648], ["O", 0.6974, 0.095, 0.6977], ["La", 0.8129, 0.3643, 0.6743], ["O", 0.1311, 0.4081, 0.9021], ["Ta", 0.755, 0.5212, 0.8265], ["O", 0.704, 0.3379, 0.8477], ["O", 0.6766, 0.8496, 0.6458], ["La", 0.0144, 0.806, 0.6738], ["O", 0.4816, 0.4736, 0.9662], ["La", 0.2268, 0.4709, 0.6743], ["O", 0.0087, 0.9851, 0.6431], ["O", 0.764, 0.833, 0.91], ["La", 0.3092, 0.4946, 0.8644]]}, "definitions": "The barrier for holes is the channel's valence edge less the insulator's, and that for electrons is the insulator's conduction edge less the channel's. By our own rule, the glass's valence edge passes over one filled level for every 20 anions, which in oxides usually puts it 0.2 to 0.7 eV under the highest, and with nitrogen can put it further. Its conduction edge passes over up to as many empty levels that are spread over fewer than ten atoms.", "run_times": ["r²SCAN and HSE06 on the channel's crystal (8 atoms): 8 s on 16 vCPUs (Intel Xeon).", "melt, quench and vibrations of the glass with PET-MAD, 6 runs (95 atoms): 2,157 to 3,503 s each on 4 vCPUs (AMD EPYC).", "r²SCAN relaxation of the glass in the DFT code, 6 runs (95 atoms): 153 to 1,189 s each on 16 vCPUs (AMD EPYC, Intel Xeon).", "levels of the glass in the DFT code, once with HSE06 and twice with dielectric-dependent PBE0, 6 runs (95 atoms): 379 to 467 s each on 16 vCPUs (AMD EPYC, Intel Xeon).", "melt and quench of the insulator on the channel with PET-MAD, 10 runs (264 atoms): 1,198 to 1,435 s each on 16 vCPUs (AMD EPYC).", "r²SCAN relaxation of the stack in the DFT code, 10 runs (360 atoms): 215 to 1,100 s each on 16 vCPUs (AMD EPYC, Intel Xeon)."]}